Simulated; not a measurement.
{"formula": "Ti2Nb6Pt", "space_group": "C2/m", "property": "relaxed structure and formation energy", "method": {"name": "r²SCAN", "program": "dft", "known_error": "On alloys and other crystals with few anions or none in our tests, it missed measured formation enthalpies by 0.05 eV per atom and volumes by 1.5% on average. Its competing phases and elements may have used any of our builds. Put on one zero, their energies agreed within 0.13 meV per atom in nine of ten, but about one magnetic run in fifty ended in another state."}, "notes": ["A learned potential took the relaxation's first steps, and DFT finished it. No distortion of lower symmetry was looked for, except any that an order of spins or orbitals brings, so the crystal may be unstable against one.", "The values with spin–orbit coupling rest on a further run, with no atom moved. All the others leave it out.", "The hull is built from a list of measured and predicted phases of these elements, in the same method. Most of those were relaxed by a learned potential and then loosely by DFT, which in a few left the potential's cell as it was.", "In our tests the cohesive energies of 22 transition metals missed by 0.4 eV per atom on average, and a compound carries its elements' errors in proportion.", "The states at the Fermi level are averaged over about 0.1 eV.", "A label such as Nb1 counts that element's sites, in the structure's order.", "The formation energy is relative to ω-Ti (lower in r²SCAN than its usual form), bcc Nb and fcc Pt.", "Our list of phases has no other structure of this formula, so none was compared."], "values": {"formation_energy_eV_per_atom": -0.213, "energy_above_hull_meV_per_atom": 77, "cohesive_energy_eV_per_atom": 6.17, "band_gap_eV": 0.0, "states_at_fermi_level_per_eV_per_atom": 1.09, "unenhanced_sommerfeld_coefficient_mJ_per_K2_per_mol_of_atoms": 2.57, "density_g_per_cm3": 9.06, "volume_Å3_per_atom": 17.27, "magnetic_order": "none", "kind_of_order_is_decided_in_this_method": false, "formation_energy_with_spin_orbit_eV_per_atom": -0.215, "band_gap_with_spin_orbit_eV": 0.0, "states_at_fermi_level_with_spin_orbit_per_eV_per_atom": 1.09, "dimensions_of_bonding": 3, "is_polar": false, "nearest_neighbours_Å": {"Nb–Nb": 2.7, "Ti–Pt": 2.72}, "neighbours": {"Ti": "2 Pt at 2.72 and 3.30 Å, 11 Nb (4 at 2.83, 2 at 2.88 and 5 at 3.22 Å) and 1 Ti at 2.84 Å", "Nb1": "9 Nb (6 at 2.70 to 2.88 and 3 at 3.31 Å), 4 Ti (1 at 2.83 and 3 at 3.22 Å) and 1 Pt at 2.85 Å", "Nb2": "9 Nb (5 at 2.70 to 2.87 and 4 at 3.25 to 3.31 Å), 3 Ti at 2.83 Å and 2 Pt at 3.24 Å", "Nb3": "8 Nb (4 at 2.71 to 2.81 and 4 at 3.25 to 3.31 Å), 2 Pt at 2.86 Å and 4 Ti (2 at 2.88 and 2 at 3.22 Å)", "Pt": "4 Ti (2 at 2.72 and 2 at 3.30 Å) and 10 Nb (2 at 2.85, 4 at 2.86 and 4 at 3.24 Å)"}, "lowest_mixture_of_other_formulas": [{"formula": "Nb", "share_of_atoms": 0.556}, {"formula": "Ti2NbPt", "space_group": "Ama2", "share_of_atoms": 0.444, "formation_energy_eV_per_atom": -0.653, "structure_is_from": "OQMD"}], "energy_above_that_mixture_meV_per_atom": 77}, "structure": {"cell": {"a": 13.469, "b": 4.692, "c": 5.35, "beta": 113.19}, "sites": [["Ti", "4i", 0.1116, 0, 0.5495], ["Nb", "4i", 0.2258, 0, 0.121], ["Nb", "4i", 0.3352, 0, 0.6657], ["Nb", "4i", 0.4472, 0, 0.2263], ["Pt", "2a", 0, 0, 0]], "relaxed_in": "r²SCAN", "before_relaxation": {"source": "a calculated one from the Alexandria database", "space_group": "C2/m", "cell": {"a": 13.535, "b": 4.691, "c": 5.385, "beta": 113.1}, "sites": [["Ti", "4i", 0.1118, 0, 0.5511], ["Nb", "4i", 0.2256, 0, 0.1198], ["Nb", "4i", 0.3352, 0, 0.6668], ["Nb", "4i", 0.4469, 0, 0.2275], ["Pt", "2a", 0, 0, 0]]}}, "notes_on_the_results": {"notes": ["No state is clearly lower than this one, of those found from 11 collinear starts. With the full k-points, and relaxed only where that promised a gain, this state lies 0.1 meV per Ti above parallel spins. That is so slight that the simpler state is shown by convention."]}, "run_times": {"relaxation_and_ground_state": ["The learned potential PET-MAD, first guess at the structure, which DFT may not use (9 atoms): 10 s on 4 vCPUs (AMD EPYC).", "r²SCAN single point, 16 runs (9 atoms): from 11 s (200 k-points, light settings) to 69 s (200 k-points, spin-polarised, light settings) on 4 vCPUs (AMD EPYC), summing to 7.5 min.", "r²SCAN single point, 8 runs: from 6 s (9 atoms, 576 k-points) to 44 s (9 atoms, 576 k-points, spin-polarised) on 16 vCPUs (AMD EPYC), summing to 3.6 min.", "r²SCAN relaxation (9 atoms, 243 k-points, 7 steps): 19 s on 16 vCPUs (AMD EPYC).", "r²SCAN single point with band energies (9 atoms, 320 k-points, bands at 372 k-points): 17 s on 16 vCPUs (AMD EPYC).", "r²SCAN single point with density of states (9 atoms, 128 k-points, 1,024-point k-mesh for the density of states): 13 s on 16 vCPUs (AMD EPYC).", "r²SCAN+SOC single point with density of states (9 atoms, 128 k-points, 1,024-point k-mesh for the density of states): 31 s on 16 vCPUs (AMD EPYC).", "Together these used 1.8 vCPU-hours."]}}